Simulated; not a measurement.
{"material": "amorphous C₃₇N₂₈Si₂₄H₁₁ at 2.268 g/cm³", "family": "covalent amorphous films", "design": {"base": "C", "second": "Si", "second_percent": 24, "third": "N", "third_percent": 28, "fourth": "H", "fourth_percent": 11, "packing": 76}, "nominal_atomic_percent": {"C": 37.0, "H": 11.0, "N": 28.0, "Si": 24.0}, "method": "One cell of this glass, which learned potentials quenched from the melt and DFT then relaxed. One cell's values scatter about the glass's. Springs hindered gas molecules from forming while it was hot, and where there is Si they also hinder any O from bonding to C or H. The density is an input. So fast a quench leaves far more dangling bonds than a real film has, and the composition may really crystallise or unmix. VASP then calculated the cells in r²SCAN+rVV10 at one k-point, without spin. A cell counts as relaxed if no force is over 0.15 eV/Å. A learned potential proposes how the ions follow a strain or a field, and directions in which it slides are pinned. That can leave one cell's modulus a fifth too high. The moduli are Voigt's averages, an upper bound. Neighbours are counted within 0.4 Å of the sum of their covalent radii but not across four-membered rings, and their means are over the atoms other than hydrogen. The mean bond length averages each kind of bond's median, and leaves out bonds to hydrogen. The formation energy is from the elements' crystals and molecules, whose runs had their own cutoff and k-meshes, with no correction. The electrons' responses are plain r²SCAN's. The spectrum is of independent electrons on a finer mesh, with the empty bands raised by HSE06's shift. The index is at 633 nm, from ε∞ in a finite field, with that spectrum's dispersion. A defect's absorption can pull a cell's index below √ε∞.", "check_against_measurements": {"summary": "Against measurements on deposited films, at their measured densities, this method's mean error, and its root-mean-square error in a change, were: Young's modulus 15% high and 31% (9 cases, and 4 with no value); index 31% high and 76% (10 cases, and 7 with no value); dielectric constant κ 4% low and 23% (13 cases, and 1 with no value). Over amorphous materials of all sorts, they were 1% high and 2% for 50 bond lengths, and 1% high and 13% for 53 coordination numbers. The index did no better than predicting no change. No formation energy or thermal conductivity was compared.", "properties": {"Young's modulus": {"bar": "missed, with an error in a change of 31%, against a bar of 22% and 143% for predicting no change", "least_change_taken_as_resolved": "37%"}, "dielectric constant κ": {"bar": "missed, with an error in a change of 23%, against a bar of 15% and 40% for predicting no change", "least_change_taken_as_resolved": "27%"}, "mean bond length": {"bar": "missed, with an error in a change of 2.7% among films, against a bar of 2% and 22% for predicting no change", "least_change_taken_as_resolved": "4%"}, "mean coordination number": {"bar": "missed, with an error in a change of 13% (15% among films), against a bar of 10% and 69% for predicting no change", "least_change_taken_as_resolved": "17%"}}, "failed": {"refractive index": "an error in a change of 76%, against a bar of 3.5% and 18% for predicting no change"}}, "atoms_in_the_cell": {"C": 40, "H": 12, "N": 30, "Si": 26}, "density_g_per_cm3": 2.268, "youngs_modulus_gpa": 179.958, "mean_coordination": 3.312, "mean_bond_length_angstrom": 1.676, "formation_energy_ev_per_atom": -0.264, "pressure_gpa": -5.442, "bulk_modulus_gpa": 102.231, "shear_modulus_gpa": 74.571, "hse06_gap_between_levels_at_gamma_ev": 0.656, "failures": ["It gave no response to a field. Its ε∞ was very uneven or far too large, as a level in the gap can make it, and is left out."], "structure_from_the_learned_potential": {"cubic_cell_side_angstrom": 10.635, "positions_angstrom": {"C": [[8.18, 1.016, 5.418], [3.422, 7.292, 4.473], [10.184, 0.273, 3.241], [2.62, 7.777, 5.477], [3.125, 0.725, 8.37], [4.85, 1.73, 2.89], [8.113, 5.593, 7.841], [7.983, 7.319, 3.059], [7.467, 0.103, 4.758], [2.56, 8.882, 7.818], [9.785, 10.152, 4.545], [6.943, 6.308, 7.574], [6.246, 7.043, 8.591], [9.039, 5.269, 6.853], [5.271, 6.979, 5.971], [5.666, 6.801, 3.592], [9.567, 0.522, 5.703], [6.798, 9.203, 2.439], [3.214, 8.082, 6.72], [3.409, 5.599, 9.5], [8.729, 5.556, 5.507], [6.336, 10.512, 2.008], [8.328, 9.532, 4.429], [3.539, 6.632, 10.298], [6.012, 0.189, 4.442], [10.601, 1.596, 6.184], [10.566, 1.136, 7.471], [4.755, 6.949, 4.664], [5.255, 7.153, 2.219], [7.806, 8.759, 3.243], [4.527, 7.613, 6.985], [6.541, 6.432, 6.239], [7.446, 6.1, 5.196], [7.022, 6.619, 3.904], [6.027, 8.154, 1.656], [5.084, 7.743, 8.304], [2.83, 10.368, 7.505], [5.76, 0.697, 3.0], [9.57, 0.039, 7.235], [0.198, 3.659, 1.274]], "H": [[8.255, 8.828, 5.278], [5.54, 9.84, 4.559], [10.323, 1.347, 3.388], [3.016, 7.139, 3.492], [8.352, 5.378, 8.87], [9.47, 0.13, 2.428], [5.54, 0.88, 5.138], [3.078, 1.941, 5.965], [8.583, 0.341, 7.608], [3.295, 10.254, 2.748], [2.809, 10.574, 6.436], [7.787, 1.939, 5.83]], "N": [[5.315, 0.329, 9.662], [8.775, 7.948, 10.014], [3.373, 4.636, 8.785], [0.297, 6.674, 3.892], [1.168, 8.666, 1.901], [2.72, 3.005, 2.523], [0.454, 7.036, 6.935], [0.191, 10.538, 10.255], [10.186, 6.543, 1.208], [7.805, 2.991, 1.113], [0.349, 9.269, 4.723], [4.92, 4.386, 1.175], [8.816, 4.825, 2.876], [0.765, 7.979, 9.734], [2.999, 9.509, 10.589], [2.246, 5.725, 2.073], [6.145, 8.49, 0.283], [6.466, 2.951, 9.743], [1.344, 2.747, 9.437], [9.868, 9.424, 7.946], [3.846, 2.008, 0.095], [7.447, 5.759, 0.476], [3.68, 2.068, 8.035], [2.562, 0.113, 3.252], [0.556, 3.981, 4.145], [10.624, 5.332, 9.289], [9.519, 2.482, 9.663], [2.561, 2.269, 5.153], [1.332, 4.05, 6.997], [7.984, 0.193, 10.14]], "Si": [[10.213, 6.839, 10.175], [9.217, 3.573, 1.842], [4.146, 2.812, 1.574], [2.421, 3.322, 8.25], [7.158, 7.27, 10.171], [0.893, 6.944, 2.249], [3.964, 5.97, 1.36], [0.705, 8.397, 8.02], [6.412, 10.267, 0.135], [8.596, 6.198, 1.83], [1.08, 9.883, 3.21], [0.178, 5.344, 7.505], [5.009, 2.084, 9.408], [0.242, 1.428, 9.276], [3.605, 8.275, 9.404], [3.614, 0.382, 10.114], [9.948, 5.237, 4.138], [7.988, 2.031, 10.245], [0.773, 7.673, 5.262], [9.293, 9.653, 9.643], [1.073, 3.053, 5.541], [0.09, 3.738, 10.124], [6.559, 4.17, 0.503], [1.284, 9.248, 0.213], [3.155, 1.738, 3.629], [1.471, 4.121, 2.508]]}}, "structure_relaxed_by_dft": {"cubic_cell_side_angstrom": 10.635, "positions_angstrom": {"C": [[8.203, 1.058, 5.399], [3.417, 7.307, 4.464], [10.168, 0.275, 3.23], [2.61, 7.794, 5.475], [3.139, 0.721, 8.354], [4.857, 1.71, 2.858], [8.108, 5.6, 7.839], [7.997, 7.313, 3.065], [7.469, 0.13, 4.776], [2.544, 8.894, 7.808], [9.776, 10.162, 4.544], [6.934, 6.316, 7.572], [6.235, 7.041, 8.596], [9.033, 5.284, 6.846], [5.254, 6.975, 5.966], [5.639, 6.765, 3.573], [9.578, 0.542, 5.698], [6.678, 9.14, 2.506], [3.202, 8.081, 6.714], [3.436, 5.583, 9.474], [8.725, 5.583, 5.501], [6.313, 10.484, 2.05], [8.314, 9.55, 4.444], [3.511, 6.61, 10.281], [6.004, 0.223, 4.488], [10.635, 1.593, 6.182], [10.611, 1.113, 7.467], [4.735, 6.929, 4.661], [5.208, 7.12, 2.204], [7.742, 8.738, 3.306], [4.514, 7.617, 6.984], [6.534, 6.441, 6.231], [7.435, 6.128, 5.179], [6.986, 6.6, 3.873], [5.96, 8.15, 1.675], [5.072, 7.746, 8.302], [2.856, 10.365, 7.484], [5.777, 0.692, 3.051], [9.578, 0.055, 7.242], [0.189, 3.666, 1.276]], "H": [[8.244, 8.845, 5.3], [5.521, 9.881, 4.642], [10.325, 1.348, 3.381], [3.023, 7.211, 3.468], [8.344, 5.372, 8.868], [9.454, 0.132, 2.415], [5.549, 0.943, 5.175], [3.131, 1.975, 5.965], [8.596, 0.388, 7.615], [3.298, 10.212, 2.779], [2.878, 10.555, 6.407], [7.828, 1.996, 5.803]], "N": [[5.327, 0.334, 9.676], [8.77, 7.946, 10.032], [3.476, 4.612, 8.753], [0.321, 6.675, 3.89], [1.173, 8.659, 1.899], [2.729, 2.998, 2.517], [0.455, 7.034, 6.931], [0.202, 10.533, 10.259], [10.199, 6.54, 1.21], [7.805, 2.986, 1.113], [0.33, 9.274, 4.714], [4.918, 4.37, 1.157], [8.831, 4.814, 2.891], [0.764, 7.98, 9.734], [3.004, 9.499, 10.587], [2.246, 5.704, 2.06], [6.127, 8.497, 0.298], [6.479, 2.954, 9.734], [1.364, 2.762, 9.435], [9.846, 9.419, 7.954], [3.848, 1.996, 0.091], [7.451, 5.753, 0.487], [3.691, 2.065, 8.028], [2.56, 0.108, 3.241], [0.568, 3.973, 4.146], [10.617, 5.329, 9.289], [9.539, 2.464, 9.669], [2.607, 2.3, 5.15], [1.348, 4.063, 6.999], [7.993, 0.188, 10.17]], "Si": [[10.215, 6.834, 10.177], [9.218, 3.535, 1.88], [4.138, 2.821, 1.543], [2.441, 3.335, 8.245], [7.149, 7.266, 10.188], [0.907, 6.935, 2.243], [3.932, 5.934, 1.348], [0.688, 8.409, 8.016], [6.424, 10.262, 0.138], [8.619, 6.186, 1.834], [1.07, 9.879, 3.199], [0.177, 5.344, 7.502], [5.022, 2.089, 9.395], [0.281, 1.423, 9.264], [3.585, 8.265, 9.399], [3.614, 0.37, 10.105], [9.965, 5.24, 4.147], [8.004, 2.033, 10.248], [0.768, 7.681, 5.262], [9.293, 9.642, 9.657], [1.093, 3.052, 5.547], [0.092, 3.736, 10.124], [6.572, 4.162, 0.5], [1.276, 9.244, 0.21], [3.141, 1.729, 3.629], [1.461, 4.111, 2.503]]}}, "run_times": ["melt and quenches on learned NEPs in LAMMPS, and an anneal on PET-MAD-S 1.6, 6 runs (106 to 108 atoms): 4,382 to 4,613 s each on 4 vCPUs (AMD EPYC).", "r²SCAN+rVV10 relaxation in VASP, 6 runs (106 to 108 atoms): 289 to 1,333 s each on 16 vCPUs (AMD EPYC, Intel Xeon).", "r²SCAN response to a field in VASP, 2 runs (108 atoms): 1,064 to 1,365 s each on 16 vCPUs (Intel Xeon).", "r²SCAN response to a field in VASP (again, by damped steps, as the Born charges had missed their sum rule) (108 atoms): 3,178 s on 16 vCPUs (Intel Xeon).", "r²SCAN+rVV10 force constants in VASP, 2 runs (108 atoms): 407 to 552 s each on 16 vCPUs (Intel Xeon).", "r²SCAN+rVV10 elastic constants in VASP, 6 runs (106 to 108 atoms): 615 to 847 s each on 16 vCPUs (AMD EPYC, Intel Xeon).", "HSE06 levels in VASP, 4 runs (108 atoms): 68 to 674 s each on 16 vCPUs (AMD EPYC, Intel Xeon).", "r²SCAN optical spectrum in VASP, 4 runs (108 atoms): 445 to 608 s each on 16 vCPUs (AMD EPYC, Intel Xeon).", "r²SCAN response to a field in VASP, with no result, 2 runs: 58 to 65 s each on 16 vCPUs (AMD EPYC, Intel Xeon)."]}